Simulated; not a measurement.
{"formula": "BaSeS3", "space_group": "Pnma", "property": "electronic permittivity and Born charges", "method": {"name": "HSE06 perturbation theory, with the ions held, on the structure from r²SCAN+rVV10", "program": "dft", "known_error": "In our tests of HSE06 on 19 crystals without moments, the electronic permittivity was typically 2% from the measured one, and at worst 35% too low."}, "notes": ["The indices and the reflectance, at normal incidence, hold well below the gap and above the vibrations, and the polarisability is by Clausius and Mossotti's relation. A single permittivity is a mean over directions, and the single index and the reflectance follow from the mean electronic permittivity. The principal indices are listed lowest first, and the birefringence is their spread.", "Tensors have x along a and y in the plane of a and b, and a Born tensor is that of the atom at its site's listed position, with a row for each direction of the field. An element's sites are numbered in the structure's order.", "The structure's stability wasn't tested in HSE06.", "The remaining notes are on the crystal's structure and ground state.", "The gap in r²SCAN+rVV10 is typically 20 to 30% too narrow, by our tests."], "caution": "Some of these results are doubtful; see the notes after them.", "values": {"electronic_permittivity": 5.44, "refractive_index": 2.33, "principal_refractive_indices": [2.197, 2.359, 2.435], "birefringence": 0.238, "reflectance_below_the_gap": 0.16, "electronic_polarisability_Å3_per_formula_unit": 18.8, "electronic_permittivity_tensor": [[4.83, 0, 0], [0, 5.93, 0], [0, 0, 5.57]], "born_charges_e": [{"site": "Ba", "mean": 2.81, "tensor": [[2.55, 0, -0.11], [0, 2.95, 0], [-0.28, 0, 2.93]]}, {"site": "Se", "mean": 1.94, "tensor": [[1.81, 0, -0.12], [0, 1.99, 0], [-0.09, 0, 2.04]]}, {"site": "S1", "mean": -1.57, "tensor": [[-1.49, 0, -0.09], [0, -0.97, 0], [0.14, 0, -2.25]]}, {"site": "S2", "mean": -1.59, "tensor": [[-1.43, 0.04, 0.12], [-0.28, -1.98, -0.54], [0.01, -0.47, -1.36]]}]}, "structure": {"cell": {"a": 7.197, "b": 6.701, "c": 10.93}, "sites": [["Ba", "4c", 0.2473, 0.25, 0.0846], ["Se", "4c", 0.0056, 0.25, 0.7453], ["S", "4c", 0.142, 0.25, 0.5646], ["S", "8d", 0.1323, 0.5084, 0.8382]], "relaxed_in": "r²SCAN+rVV10", "starting_structure": "a calculated one from the Alexandria database"}, "ground_state": {"method": "r²SCAN+rVV10", "program": "dft", "energy_above_hull_meV_per_atom": 35, "magnetic_order": "none"}, "notes_on_the_results": {"notes": ["Those differ slightly, which adds to the error of any difference between the runs, and can by itself fail a check.", "The field's first k-mesh was too coarse, so HSE06's response is from a finer one."]}, "run_times": {"this_property": ["HSE06 single point (20 atoms, 8 k-points): 19 s on 16 vCPUs (AMD EPYC).", "HSE06 DFPT permittivity and Born charges with their ground state (20 atoms, 8 k-points): 10 min on 32 vCPUs (AMD EPYC).", "r²SCAN DFPT permittivity and Born charges with their ground state (20 atoms, 8 k-points): 78 s on 16 vCPUs (AMD EPYC).", "r²SCAN DFPT permittivity and Born charges with their ground state (20 atoms, 36 k-points, further k-points of its own for the field's response): 64 s on 16 vCPUs (AMD EPYC).", "HSE06 DFPT permittivity and Born charges with their ground state (20 atoms, 54 k-points, further k-points of its own for the field's response): 4.5 min on 32 vCPUs (AMD EPYC).", "Together these used 8.5 vCPU-hours."]}}